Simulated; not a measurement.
{"formula": "Li2CdSiS4", "space_group": "Pmn2_1", "property": "point defect", "of": {"defect": "N on S's site", "site": ["S", "2a", 0, 0.6947, 0.3361]}, "method": {"name": "HSE06 supercell at one k-point, with the atoms held where r²SCAN left them after a search in PBEsol, and corrected for its size", "program": "VASP 6.6.1, with our DFT code for the band gap and the permittivities, and pydefect 0.10.1 for the correction"}, "notes": ["Only the nearest neighbours are listed, so longer bonds may be left out.", "The remaining notes are on the crystal's structure and ground state.", "The gap in r²SCAN is typically 20 to 30% too narrow, by our tests."], "caution": "Some of these results are doubtful; see the notes after them.", "values": {"host_band_gap_eV": 3.87, "stable_charges": [2, 1, 0, -1], "transition_levels": [{"charges": "+2/+1", "above_valence_band_eV": 0.58, "below_conduction_band_eV": 3.28}, {"charges": "+1/0", "above_valence_band_eV": 0.64, "below_conduction_band_eV": 3.22}, {"charges": "0/-1", "above_valence_band_eV": 1.22, "below_conduction_band_eV": 2.65}]}, "structure": {"cell": {"a": 7.662, "b": 6.801, "c": 6.342}, "sites": [["Li", "4b", 0.2457, 0.1702, 0], ["Cd", "2a", 0, 0.3554, 0.4998], ["Si", "2a", 0, 0.6756, 1.0006], ["S", "2a", 0, 0.3761, 0.903], ["S", "2a", 0, 0.6947, 0.3361], ["S", "4b", 0.223, 0.8282, 0.8825]], "relaxed_in": "r²SCAN", "starting_structure": "a calculated one from the Open Quantum Materials Database"}, "ground_state": {"method": "r²SCAN", "program": "our DFT code", "energy_above_hull_meV_per_atom": 0, "magnetic_order": "none"}, "notes_on_the_results": {"notes": ["Charges from +3 to −1 were calculated, in a supercell of 64 atoms whose images lie 12.0 Å apart. There, at one mean-value k-point, away from Γ, VASP relaxed 18 defect structures with PBEsol, and then, with r²SCAN, the best at each charge that the defect held. A relaxation stops, often at its first step in the second functional, once it is predicted to gain under 4 meV more in the first or 8 meV in the second, and that gain is counted. One that runs out of steps may have up to 50 meV left. The size correction (after Kumagai and Oba) uses a static permittivity of 6.3 to 8.1 by axis. Of three sites it is on the one that is lowest at a charge of −1, by 0.06 and 0.19 eV in PBEsol. Its other charges were started only there, and on another site its levels may differ.", "VASP then ran HSE06 on four of the defect's structures and on the perfect cell, with the atoms held. Those are the states that were stable in r²SCAN or might become so, and the hybrid hasn't tested any other charge. The valence-band top is the perfect cell's highest level, moved by r²SCAN's step from its k-point to the true top, and the gap of 3.9 eV is HSE06's by our DFT code.", "As the Fermi level rises through the gap, the defect's charge goes from +2 to +1, then 0, then −1. (+2/+1) lies 0.58 eV above the valence-band top and 3.28 eV below the conduction-band bottom. (+1/0) lies 0.64 eV above the valence-band top and 3.22 eV below the conduction-band bottom. (0/−1) lies 1.22 eV above the valence-band top and 2.65 eV below the conduction-band bottom.", "Counting from the valence-band top, the study from r²SCAN's energies, in the same gap, has (+2/0) at 0.47 eV; (0/−1) at 1.27 eV.", "At a charge of −1, it has 1 Si at 1.66 Å, 2 Li at 1.97 Å and 1 Cd at 2.17 Å, where S had 1 Si at 2.13 Å, 2 Li at 2.39 Å and 1 Cd at 2.53 Å. At a charge of 0, with one unpaired electron and 77% of the atoms' spin on one N, it has 1 Si at 1.73 Å, 2 Li at 2.13 Å and 1 Cd at 2.25 Å, where S had 1 Si at 2.13 Å, 2 Li at 2.39 Å and 1 Cd at 2.53 Å, and lies 0.3 Å off the site. At a charge of +1, it has 1 Si at 1.75 Å, 1 S at 1.89 Å, 2 Li at 2.22 to 2.34 Å and 1 Cd at 2.38 Å, where S had 1 Si at 2.13 Å, 2 Li at 2.39 Å and 1 Cd at 2.53 Å, and lies 0.4 Å off the site, and one S atom has moved 1.3 Å towards the defect's site. At a charge of +2, with one unpaired electron and 87% of the atoms' spin on one S and one N, it has 1 S at 1.71 Å, 1 Si at 1.75 Å, 1 Li at 2.12 Å and 1 Cd at 2.34 Å, where S had 1 Si at 2.13 Å, 2 Li at 2.39 Å and 1 Cd at 2.53 Å (of which 1 Li is now 3.60 Å away), and lies 0.7 Å off the site, and one S atom has moved 2.4 Å towards the defect's site.", "The charge +1 is stable by only 0.03 eV, which is within this method's error, so it may not be stable at all. HSE06 often makes so wide a gap too narrow, by a few tenths of an eV or, in the widest, by over 2 eV, so levels may lie further from one edge or both than is given, and one just inside the true gap may be missed."], "on_the_method": {"known_error": "Only two deep acceptors' levels were checked, which were 0.06 and 0.13 eV deeper than measured."}}, "run_times": {"this_property": ["Our DFT code, r²SCAN single point (16 atoms, 36 k-points): 9 s on 4 vCPUs (AMD EPYC 9R45).", "Our DFT code, HSE06 single point with band energies (16 atoms, 3×3×3 k-mesh, bands at 2 k-points): 56 s on 16 vCPUs (AMD EPYC).", "Our DFT code, r²SCAN single point with band energies (16 atoms, 64 k-points, bands at 4 k-points): 23 s on 4 vCPUs (AMD EPYC).", "Our DFT code, r²SCAN DFPT Γ-point phonons, permittivity and Born charges with their ground state (16 atoms, 36 k-points, further k-points of its own for the field's response): 6 s on one H100 GPU.", "pydefect, finite-size charge corrections, 22 runs: 1 to 3 s each on 4 vCPUs, summing to 45 s.", "Its runs, timed or not, include those on the perfect crystal, and the semilocal search for the defect's structures."]}}